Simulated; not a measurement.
{"subject": "A step of wet etching: the Si–O bond of Si(OH)₃–OSi(OSiH₃)₃, attacked in water by HF with H₃O⁺, with 3 further water molecules", "context": "The cluster is a free molecule that stands for one site of SiO₂, with no lattice to hold it. The etchant is met in acidified HF. Clusters and etchants are crossed systematically, so this needn't be a workable etch, and one step's rate isn't a film's etch rate.", "cluster_smiles": "O[Si:1](O)(O)[O:2][Si](O[SiH3])(O[SiH3])O[SiH3]", "etchant_smiles": "[FH:3].[OH3+]", "numbered_atoms": "1 is the centre, 2 leaves it, and 3 or an atom like it attacks. Protons on N, O, S and halogens are free to move, so the names are of the starting forms.", "total_charge": 1, "method": {"search": "A learned potential (OrbMol-v2), with a correction for the solvent that we fitted to DFT, searched at random for the complexes, intermediates and saddles, with protons passing directly or by way of the other molecules. It kept only paths on which the named etchant breaks the named bond, though a water may bind the centre too, and which leave the cluster's other bonds whole. So an attack by another of the molecules, on another bond or on a capping group may be faster. Most of that search ran on a quicker network that we taught to copy the potential, which then refined the lowest. All structures are closed shells, so no path by way of radicals, or of the solid's own electrons and holes, was searched.", "structures_and_vibrations": "B3LYP-D4 in PySCF, in a C-PCM continuum of water with SMD's radii (but at least 2 Å for metals), then converged the lowest candidates, followed each saddle downhill to both its ends by relaxations in short steps, and gave the vibrations, by differences of its forces. Its basis is def2-SVP on H to F, and def2-TZVP on heavier atoms without the main groups' f functions, with diffuse functions on N, chalcogens and halogens. Every structure, vibration and energy here is from DFT or beyond. ", "energies": "Final energies are single points by PySCF, in the def2-TZVPD basis with density fitting, in SMD's continuum of water at 25 °C, with SMD18's radii for Br and I and at least 2 Å for each metal. Elements past Kr have def2's scalar-relativistic core potentials, and there is no other relativity, no spin–orbit coupling and no counterpoise correction. The second continuum is C-PCM, with 1.2 times the van der Waals radii (1.32 Å for H, and at least 2.4 Å for metals) and no surface tensions. The values in a vacuum are on the same structures. There most ions with two or more negative charges don't bind their last electrons, which only the basis holds in. CCSD(T) is a composite estimate of its basis limit in a vacuum, with ωB97M-V's solvation energy added: Hartree–Fock in quadruple zeta, MP2's correlation extrapolated from triple and quadruple zeta (both by PySCF), and Psi4's DLPNO-CCSD(T) less its local MP2 in triple zeta, with its normal cut-offs, but for a tight one on pairs and looser ones on triples. The bases are jun-cc-pV(n+d)Z for H, B to F and Al to Cl, cc-pwCVnZ for the d block, and aug-cc-pwCVnZ less its highest diffuse shell for the heavier p block, with core potentials from Cu on. The d block's outer cores and the heavier p block's d shells are correlated, and other cores are frozen. On 14 small reactions of ours, the local approximation was 0.014 eV (0.6% of their mean size) from canonical CCSD(T) on average, and at most 0.04 eV (3%), and bound every complex a little too weakly. ωB97M-V was repeated in def2-QZVPPD, as a check of the basis. Psi4 repeated ωB97M-V as a second code, with PCMSolver's IEF-PCM on the same spheres, in the median of five tilings. It began from PySCF's orbitals in a small basis, and took from PySCF SMD's surface tensions and any core potentials' integrals.", "charges_and_bond_orders": "Charges, Wiberg's bond orders (both in intrinsic atomic orbitals) and frontier levels are ωB97M-V's in SMD. Atoms are numbered by their lines in that point's own structure, and angles are in degrees.", "free_energies": "A free energy adds to each method's energy the zero-point and thermal terms of a rigid rotor and harmonic oscillator, with Grimme's free-rotor entropy for soft modes, at 1 mol/L. Each state is the lowest arrangement that was found for it, with no symmetry number or entropy of conformers, so values are for one bond. Changes of conformer and of hydrogen bonds, the moves of protons away from an intermediate's centre or within the reactants' and products' complexes, and a metal's uptake of water are all taken to be fast.", "barriers_and_rates": "The barrier is the largest rise in free energy along the path, from the separate reactants, their complex, or any intermediate that is reached before that rise's top. B3LYP-D4, with estimated thermal terms, judges which minima off the path are so reached. But where such a minimum seemed deep enough to raise the barrier, and its way in lay within about 30 kJ/mol of that top, ωB97M-V at 25 °C settles it for all methods. Every method's barrier is along the path that is lowest by ωB97M-V, which needn't be its own lowest. Rates are Eyring's, with no tunnelling or recrossing. The continuum is that of pure water at 25 °C at every temperature, which is a rough stand-in for a hot or concentrated bath, and its own entropy is counted in the energy. Bringing molecules together costs a gas's entropy here, so a barrier from the separate reactants probably grows too fast with temperature, by roughly 15 kJ/mol in 100 K, and these rates give no reliable activation energy."}, "known_errors": "These calculations missed their check against measurements, in every method. On 31 measured rates of molecules in water, ωB97M-V's barriers are 13 kJ/mol (17%) off on average, which is over a hundredfold in rate. It orders 49 of 53 clearly different pairs of molecules' rates rightly, but its differences are about as far off as the measured ones are large. Against 19 etch rates of Si, Ge and their compounds, each taken as one site's barrier, it's 27 kJ/mol (30%) off, and orders only 16 of 21 clear pairs rightly, so it doesn't predict selectivities. Its 22 activation energies are 30 kJ/mol (51%) too low on average. No molecule tested an oxidation, fluoride's attack on Si, or any bond of Si or Ge but Si–O, and nothing tested HfO₂, ZrO₂, a low-k film or any III–V compound but AlN. For Si–O bonds, ωB97M-V's barriers are 13 kJ/mol (19%) too high on average for four methylsiloxanes with H₃O⁺ and OH⁻, but 30 (30%) too low against six etch rates of silica. In our own tests, three new searches in place of the one, with an earlier and less thorough way of following them up, moved 102 barriers by 4 kJ/mol (6%) on average, 13 of them by over 10, and by at most 26. Converging and vibrating the structures again in a triple-zeta basis on every atom moved 21 smaller cases' barriers by 1.2 kJ/mol (1.4%) on average, and by at most 4. The forces leave out the grid's response. Adding it, on a finer grid, moved 34 structures' free energies by 0.3 kJ/mol on average (0.4% of a typical barrier), and by at most 3.", "separate_reactants": {"about": "The zero of every level is the cluster alone at 1 mol/L, and the etchant together with its waters at 1 mol/L, each in the continuum. That leaves out the coming together of HF and H₃O⁺ from a dilute bath, whose free energy is +21 kJ/mol by ωB97M-V at 1 mol/L, from three waters round each.", "cluster": {"centre": "Si2", "centre's_charge": 1.96, "centre's_neighbours": [{"atoms": "Si2–O5", "group": "O(Si), which leaves", "length_ang": 1.629, "bond_order": 0.7, "charge": -1.02, "hydrogen_bonds_accepted": 0}, {"atoms": "Si2–O1", "group": "OH", "length_ang": 1.63, "bond_order": 0.77, "charge": -0.9, "hydrogen_bonds_accepted": 0, "angle_from_the_leaving_atom": 112}, {"atoms": "Si2–O3", "group": "OH", "length_ang": 1.629, "bond_order": 0.77, "charge": -0.9, "hydrogen_bonds_accepted": 0, "angle_from_the_leaving_atom": 112}, {"atoms": "Si2–O4", "group": "OH", "length_ang": 1.637, "bond_order": 0.74, "charge": -0.9, "hydrogen_bonds_accepted": 0, "angle_from_the_leaving_atom": 103}], "highest_filled_eV": -11.056, "lowest_empty_eV": 0.584}, "etchant_with_its_waters": {"molecules": "HF + H₃O⁺ + 3 H₂O", "highest_filled_eV": -12.274, "imaginary_modes_counted_as_real_per_cm": ["30i"]}}, "mechanism": "associative: the centre takes a new group, and the bond breaks afterwards", "lowest_path_found": [{"point": "the reactants' complex", "molecules": "Si₅H₁₂O₇ + HF + H₃O⁺ + 3 H₂O", "free_energy_at_25_C_kJ_per_mol": {"ωB97M-V": 30.6, "PBE0-D3(BJ)": 22.4, "r²SCAN-D4": 27.8, "LC-ωPBE-D3(BJ)": 30.0, "ωB97M-V in C-PCM": 31.1}, "energy_without_thermal_terms_by_ωB97M-V_kJ_per_mol": -42.7, "centre": "Si2", "centre's_charge": 1.97, "centre's_neighbours": [{"atoms": "Si2–O5", "group": "O(Si), which leaves", "length_ang": 1.625, "bond_order": 0.7, "charge": -1.01, "hydrogen_bonds_accepted": 0}, {"atoms": "Si2–O1", "group": "OH", "length_ang": 1.639, "bond_order": 0.73, "charge": -0.89, "hydrogen_bonds_accepted": 1, "angle_from_the_leaving_atom": 108}, {"atoms": "Si2–O3", "group": "OH", "length_ang": 1.624, "bond_order": 0.78, "charge": -0.9, "hydrogen_bonds_accepted": 0, "angle_from_the_leaving_atom": 112}, {"atoms": "Si2–O4", "group": "OH", "length_ang": 1.634, "bond_order": 0.73, "charge": -0.88, "hydrogen_bonds_accepted": 1, "angle_from_the_leaving_atom": 106}], "imaginary_modes_counted_as_real_per_cm": ["21i"]}, {"point": "saddle 1", "what": "Between the two ends of its descents, Si2–F13 forms and H30 moves from F13 to O14.", "unstable_mode_per_cm": "191i", "that_mode_mostly_changes": ["Si2–F13", "F13–H30"], "free_energy_at_25_C_kJ_per_mol": {"ωB97M-V": 62.3, "PBE0-D3(BJ)": 61.9, "r²SCAN-D4": 58.4, "LC-ωPBE-D3(BJ)": 65.2, "ωB97M-V in C-PCM": 70.2}, "energy_without_thermal_terms_by_ωB97M-V_kJ_per_mol": -24.3, "centre": "Si2", "centre's_charge": 1.92, "centre's_neighbours": [{"atoms": "Si2–O5", "group": "O(Si), which leaves", "length_ang": 1.635, "bond_order": 0.68, "charge": -1.0, "hydrogen_bonds_accepted": 0}, {"atoms": "Si2–O1", "group": "OH", "length_ang": 1.672, "bond_order": 0.68, "charge": -0.86, "hydrogen_bonds_accepted": 1, "angle_from_the_leaving_atom": 115}, {"atoms": "Si2–O3", "group": "OH", "length_ang": 1.641, "bond_order": 0.77, "charge": -0.9, "hydrogen_bonds_accepted": 0, "angle_from_the_leaving_atom": 120}, {"atoms": "Si2–O4", "group": "OH", "length_ang": 1.686, "bond_order": 0.64, "charge": -0.88, "hydrogen_bonds_accepted": 1, "angle_from_the_leaving_atom": 97}, {"atoms": "Si2–F13", "group": "F", "length_ang": 2.123, "bond_order": 0.24, "charge": -0.6, "hydrogen_bonds_accepted": 1, "angle_from_the_leaving_atom": 82}], "other_changing_bonds": [{"atoms": "F13–H30", "length_ang": 1.279, "bond_order": 0.29}, {"atoms": "O14–H30", "length_ang": 1.1, "bond_order": 0.53}], "other_imaginary_modes_counted_as_real_per_cm": ["11i"]}, {"point": "intermediate 1", "what": "an adduct", "molecules": "Si₅H₁₂O₇F⁻ + 2 H₃O⁺ + 2 H₂O", "free_energy_at_25_C_kJ_per_mol": {"ωB97M-V": 34.3, "PBE0-D3(BJ)": 37.5, "r²SCAN-D4": 31.6, "LC-ωPBE-D3(BJ)": 37.7, "ωB97M-V in C-PCM": 34.5}, "energy_without_thermal_terms_by_ωB97M-V_kJ_per_mol": -58.1, "centre": "Si2", "centre's_charge": 1.93, "centre's_neighbours": [{"atoms": "Si2–O5", "group": "O(Si), which leaves", "length_ang": 1.72, "bond_order": 0.55, "charge": -1.03, "hydrogen_bonds_accepted": 0}, {"atoms": "Si2–O1", "group": "OH", "length_ang": 1.672, "bond_order": 0.7, "charge": -0.88, "hydrogen_bonds_accepted": 0, "angle_from_the_leaving_atom": 91}, {"atoms": "Si2–O3", "group": "OH", "length_ang": 1.708, "bond_order": 0.62, "charge": -0.82, "hydrogen_bonds_accepted": 1, "angle_from_the_leaving_atom": 89}, {"atoms": "Si2–O4", "group": "OH", "length_ang": 1.697, "bond_order": 0.64, "charge": -0.84, "hydrogen_bonds_accepted": 1, "angle_from_the_leaving_atom": 90}, {"atoms": "Si2–F13", "group": "F", "length_ang": 1.726, "bond_order": 0.5, "charge": -0.65, "hydrogen_bonds_accepted": 0, "angle_from_the_leaving_atom": 177}]}, {"point": "saddle 2", "what": "Between the two ends of its descents, H37 moves from O16 to O5.", "unstable_mode_per_cm": "447i", "that_mode_mostly_changes": ["O16–H37", "O5–H37"], "free_energy_at_25_C_kJ_per_mol": {"ωB97M-V": 32.3, "PBE0-D3(BJ)": 36.0, "r²SCAN-D4": 31.3, "LC-ωPBE-D3(BJ)": 34.1, "ωB97M-V in C-PCM": 33.6}, "energy_without_thermal_terms_by_ωB97M-V_kJ_per_mol": -49.4, "note": "By ωB97M-V, with the thermal terms, it lies under a neighbouring minimum, and so is no barrier from that side.", "centre": "Si2", "centre's_charge": 1.93, "centre's_neighbours": [{"atoms": "Si2–O5", "group": "OH(Si), which leaves", "length_ang": 1.833, "bond_order": 0.42, "charge": -0.91, "hydrogen_bonds_accepted": 0}, {"atoms": "Si2–O1", "group": "OH", "length_ang": 1.666, "bond_order": 0.69, "charge": -0.88, "hydrogen_bonds_accepted": 0, "angle_from_the_leaving_atom": 87}, {"atoms": "Si2–O3", "group": "OH", "length_ang": 1.662, "bond_order": 0.72, "charge": -0.91, "hydrogen_bonds_accepted": 0, "angle_from_the_leaving_atom": 88}, {"atoms": "Si2–O4", "group": "OH", "length_ang": 1.688, "bond_order": 0.65, "charge": -0.85, "hydrogen_bonds_accepted": 1, "angle_from_the_leaving_atom": 87}, {"atoms": "Si2–F13", "group": "F", "length_ang": 1.707, "bond_order": 0.52, "charge": -0.64, "hydrogen_bonds_accepted": 0, "angle_from_the_leaving_atom": 179}], "other_changing_bonds": [{"atoms": "O5–H37", "length_ang": 1.2, "bond_order": 0.41}, {"atoms": "O16–H37", "length_ang": 1.211, "bond_order": 0.41}]}, {"point": "intermediate 2", "what": "an adduct", "molecules": "Si₅H₁₃O₇F + H₃O⁺ + 3 H₂O", "free_energy_at_25_C_kJ_per_mol": {"ωB97M-V": 33.4, "PBE0-D3(BJ)": 39.3, "r²SCAN-D4": 36.4, "LC-ωPBE-D3(BJ)": 36.8, "ωB97M-V in C-PCM": 31.6}, "energy_without_thermal_terms_by_ωB97M-V_kJ_per_mol": -52.5, "centre": "Si2", "centre's_charge": 1.93, "centre's_neighbours": [{"atoms": "Si2–O5", "group": "OH(Si), which leaves", "length_ang": 1.885, "bond_order": 0.38, "charge": -0.86, "hydrogen_bonds_accepted": 0}, {"atoms": "Si2–O1", "group": "OH", "length_ang": 1.656, "bond_order": 0.73, "charge": -0.91, "hydrogen_bonds_accepted": 0, "angle_from_the_leaving_atom": 87}, {"atoms": "Si2–O3", "group": "OH", "length_ang": 1.681, "bond_order": 0.66, "charge": -0.85, "hydrogen_bonds_accepted": 1, "angle_from_the_leaving_atom": 86}, {"atoms": "Si2–O4", "group": "OH", "length_ang": 1.66, "bond_order": 0.7, "charge": -0.88, "hydrogen_bonds_accepted": 0, "angle_from_the_leaving_atom": 85}, {"atoms": "Si2–F13", "group": "F", "length_ang": 1.692, "bond_order": 0.53, "charge": -0.64, "hydrogen_bonds_accepted": 0, "angle_from_the_leaving_atom": 179}]}, {"point": "saddle 3", "what": "Between the two ends of its descents, Si2–O5 breaks.", "unstable_mode_per_cm": "133i", "that_mode_mostly_changes": ["Si2–O5"], "free_energy_at_25_C_kJ_per_mol": {"ωB97M-V": 36.3, "PBE0-D3(BJ)": 44.1, "r²SCAN-D4": 42.3, "LC-ωPBE-D3(BJ)": 43.2, "ωB97M-V in C-PCM": 38.7}, "energy_without_thermal_terms_by_ωB97M-V_kJ_per_mol": -45.2, "centre": "Si2", "centre's_charge": 1.97, "centre's_neighbours": [{"atoms": "Si2–O5", "group": "OH(Si), which leaves", "length_ang": 2.271, "bond_order": 0.2, "charge": -0.86, "hydrogen_bonds_accepted": 0}, {"atoms": "Si2–O1", "group": "OH", "length_ang": 1.632, "bond_order": 0.77, "charge": -0.9, "hydrogen_bonds_accepted": 0, "angle_from_the_leaving_atom": 84}, {"atoms": "Si2–O3", "group": "OH", "length_ang": 1.657, "bond_order": 0.7, "charge": -0.86, "hydrogen_bonds_accepted": 1, "angle_from_the_leaving_atom": 80}, {"atoms": "Si2–O4", "group": "OH", "length_ang": 1.64, "bond_order": 0.72, "charge": -0.88, "hydrogen_bonds_accepted": 0, "angle_from_the_leaving_atom": 79}, {"atoms": "Si2–F13", "group": "F", "length_ang": 1.641, "bond_order": 0.58, "charge": -0.61, "hydrogen_bonds_accepted": 0, "angle_from_the_leaving_atom": 178}]}, {"point": "the products' complex", "molecules": "Si₄H₁₀O₄ + SiH₃O₃F + H₃O⁺ + 3 H₂O", "free_energy_at_25_C_kJ_per_mol": {"ωB97M-V": 30.0, "PBE0-D3(BJ)": 25.1, "r²SCAN-D4": 26.0, "LC-ωPBE-D3(BJ)": 36.0, "ωB97M-V in C-PCM": 32.3}, "energy_without_thermal_terms_by_ωB97M-V_kJ_per_mol": -52.1, "centre": "Si2", "centre's_charge": 2.01, "centre's_neighbours": [{"atoms": "Si2–O5", "group": "OH(Si), which leaves", "length_ang": 3.68, "bond_order": 0, "charge": -0.89, "hydrogen_bonds_accepted": 1}, {"atoms": "Si2–O1", "group": "OH", "length_ang": 1.613, "bond_order": 0.81, "charge": -0.92, "hydrogen_bonds_accepted": 0}, {"atoms": "Si2–O3", "group": "OH", "length_ang": 1.647, "bond_order": 0.7, "charge": -0.87, "hydrogen_bonds_accepted": 1}, {"atoms": "Si2–O4", "group": "OH", "length_ang": 1.613, "bond_order": 0.79, "charge": -0.92, "hydrogen_bonds_accepted": 1}, {"atoms": "Si2–F13", "group": "F", "length_ang": 1.605, "bond_order": 0.63, "charge": -0.58, "hydrogen_bonds_accepted": 0}]}], "barrier": {"at_25_C_kJ_per_mol": {"ωB97M-V": 62.3, "PBE0-D3(BJ)": 61.9, "r²SCAN-D4": 58.4, "LC-ωPBE-D3(BJ)": 65.2, "ωB97M-V in C-PCM": 70.2}, "range_over_the_methods_kJ_per_mol": 11.8, "that_range_as_percent_of_ωB97M-V's_barrier": 19, "by_ωB97M-V_it_runs": "from the separate reactants to saddle 1", "its_parts_by_ωB97M-V_kJ_per_mol": {"energy_in_a_vacuum": -81.9, "the_continuum": 57.5, "zero_point_energy": 21.8, "thermal_enthalpy": -5.7, "minus_T_times_entropy": 70.5}, "the_same_rise_by_the_structures'_B3LYP-D4_kJ_per_mol": 58.0, "the_same_rise_in_repeats_kJ_per_mol": {"ωB97M-V/def2-QZVPPD": 65.2, "ωB97M-V by Psi4": 57.8}}, "rates": [{"celsius": 25, "barrier_by_ωB97M-V_kJ_per_mol": 62.3, "log10_of_the_rate_per_second_with_1_mol_per_L_of_etchant_with_its_parts_together": {"ωB97M-V": 1.9, "PBE0-D3(BJ)": 1.9, "r²SCAN-D4": 2.6, "LC-ωPBE-D3(BJ)": 1.4, "ωB97M-V in C-PCM": 0.5}}, {"celsius": 80, "barrier_by_ωB97M-V_kJ_per_mol": 75.0, "log10_of_the_rate_per_second_with_1_mol_per_L_of_etchant_with_its_parts_together": {"ωB97M-V": 1.8, "PBE0-D3(BJ)": 1.8, "r²SCAN-D4": 2.3, "LC-ωPBE-D3(BJ)": 1.3, "ωB97M-V in C-PCM": 0.6}}], "another_path": {"mechanism": "associative: the centre takes a new group, and the bond breaks afterwards", "points": ["the reactants' complex", {"point": "saddle 4", "what": "Between the two ends of its descents, Si2–F13 forms, H30 moves from F13 to O14, H35 moves from O15 to O4 and H37 moves from O16 to O15.", "unstable_mode_per_cm": "208i", "that_mode_mostly_changes": ["Si2–F13", "F13–H30"], "free_energy_at_25_C_kJ_per_mol": {"ωB97M-V": 62.3, "PBE0-D3(BJ)": 60.9, "r²SCAN-D4": 56.8, "LC-ωPBE-D3(BJ)": 63.8, "ωB97M-V in C-PCM": 69.8}, "energy_without_thermal_terms_by_ωB97M-V_kJ_per_mol": -19.0, "centre": "Si2", "centre's_charge": 1.92, "centre's_neighbours": [{"atoms": "Si2–O5", "group": "O(Si), which leaves", "length_ang": 1.631, "bond_order": 0.68, "charge": -1.0, "hydrogen_bonds_accepted": 0}, {"atoms": "Si2–O1", "group": "OH", "length_ang": 1.656, "bond_order": 0.72, "charge": -0.88, "hydrogen_bonds_accepted": 1, "angle_from_the_leaving_atom": 115}, {"atoms": "Si2–O3", "group": "OH", "length_ang": 1.638, "bond_order": 0.77, "charge": -0.9, "hydrogen_bonds_accepted": 0, "angle_from_the_leaving_atom": 119}, {"atoms": "Si2–O4", "group": "OH", "length_ang": 1.698, "bond_order": 0.61, "charge": -0.85, "hydrogen_bonds_accepted": 1, "angle_from_the_leaving_atom": 97}, {"atoms": "Si2–F13", "group": "F", "length_ang": 2.173, "bond_order": 0.22, "charge": -0.61, "hydrogen_bonds_accepted": 1, "angle_from_the_leaving_atom": 82}], "other_changing_bonds": [{"atoms": "O4–H35", "length_ang": 1.544, "bond_order": 0.18}, {"atoms": "F13–H30", "length_ang": 1.255, "bond_order": 0.31}, {"atoms": "O14–H30", "length_ang": 1.115, "bond_order": 0.51}, {"atoms": "O15–H35", "length_ang": 1.029, "bond_order": 0.65}, {"atoms": "O15–H37", "length_ang": 1.09, "bond_order": 0.55}, {"atoms": "O16–H37", "length_ang": 1.386, "bond_order": 0.28}]}, {"point": "intermediate 3", "what": "an adduct", "molecules": "Si₅H₁₃O₇F + H₃O⁺ + 3 H₂O", "free_energy_at_25_C_kJ_per_mol": {"ωB97M-V": 18.5, "PBE0-D3(BJ)": 21.9, "r²SCAN-D4": 20.8, "LC-ωPBE-D3(BJ)": 24.2, "ωB97M-V in C-PCM": 19.5}, "energy_without_thermal_terms_by_ωB97M-V_kJ_per_mol": -67.4, "centre": "Si2", "centre's_charge": 1.94, "centre's_neighbours": [{"atoms": "Si2–O5", "group": "O(Si), which leaves", "length_ang": 1.652, "bond_order": 0.66, "charge": -1.01, "hydrogen_bonds_accepted": 0}, {"atoms": "Si2–O1", "group": "OH", "length_ang": 1.68, "bond_order": 0.66, "charge": -0.85, "hydrogen_bonds_accepted": 1, "angle_from_the_leaving_atom": 117}, {"atoms": "Si2–O3", "group": "OH", "length_ang": 1.653, "bond_order": 0.75, "charge": -0.91, "hydrogen_bonds_accepted": 0, "angle_from_the_leaving_atom": 121}, {"atoms": "Si2–O4", "group": "OH₂", "length_ang": 1.884, "bond_order": 0.4, "charge": -0.7, "hydrogen_bonds_accepted": 0, "angle_from_the_leaving_atom": 86}, {"atoms": "Si2–F13", "group": "F", "length_ang": 1.695, "bond_order": 0.52, "charge": -0.63, "hydrogen_bonds_accepted": 0, "angle_from_the_leaving_atom": 94}]}, {"point": "saddle 5", "what": "Between the two ends of its descents, H30 moves from O4 to O17.", "unstable_mode_per_cm": "166i", "that_mode_mostly_changes": ["O17–H30", "O4–H30"], "free_energy_at_25_C_kJ_per_mol": {"ωB97M-V": 28.7, "PBE0-D3(BJ)": 29.9, "r²SCAN-D4": 25.7, "LC-ωPBE-D3(BJ)": 29.7, "ωB97M-V in C-PCM": 29.3}, "energy_without_thermal_terms_by_ωB97M-V_kJ_per_mol": -52.7, "note": "By ωB97M-V, with the thermal terms, it lies under a neighbouring minimum, and so is no barrier from that side.", "centre": "Si2", "centre's_charge": 1.94, "centre's_neighbours": [{"atoms": "Si2–O5", "group": "O(Si), which leaves", "length_ang": 1.705, "bond_order": 0.56, "charge": -1.03, "hydrogen_bonds_accepted": 0}, {"atoms": "Si2–O1", "group": "OH", "length_ang": 1.664, "bond_order": 0.72, "charge": -0.89, "hydrogen_bonds_accepted": 0, "angle_from_the_leaving_atom": 92}, {"atoms": "Si2–O3", "group": "OH", "length_ang": 1.686, "bond_order": 0.66, "charge": -0.84, "hydrogen_bonds_accepted": 1, "angle_from_the_leaving_atom": 90}, {"atoms": "Si2–O4", "group": "OH₂", "length_ang": 1.746, "bond_order": 0.54, "charge": -0.73, "hydrogen_bonds_accepted": 0, "angle_from_the_leaving_atom": 88}, {"atoms": "Si2–F13", "group": "F", "length_ang": 1.715, "bond_order": 0.51, "charge": -0.65, "hydrogen_bonds_accepted": 0, "angle_from_the_leaving_atom": 174}], "other_changing_bonds": [{"atoms": "O4–H30", "length_ang": 1.144, "bond_order": 0.47}, {"atoms": "O17–H30", "length_ang": 1.276, "bond_order": 0.35}], "other_imaginary_modes_counted_as_real_per_cm": ["41i"]}, "intermediate 1", "saddle 2", "intermediate 2", "saddle 3", "the products' complex"], "barrier_at_25_C_kJ_per_mol": {"ωB97M-V": 62.3, "PBE0-D3(BJ)": 60.9, "r²SCAN-D4": 56.8, "LC-ωPBE-D3(BJ)": 63.8, "ωB97M-V in C-PCM": 69.8}}, "net_reaction": {"about": "That bond's reaction with the neutral reagent, between separate molecules in the continuum with no explicit water, each at 1 mol/L but for water, which is pure. Against eight measured equilibria, ωB97M-V's net reactions are 28 kJ/mol (109%) too favourable for the four in which HF replaces a borate's OH, and 6 (47%) off on average for the rest. Against the NBS tables (Wagman et al., J. Phys. Chem. Ref. Data 11, Suppl. 2, 1982), ωB97M-V in SMD hydrates a lone HF 14 kJ/mol (43%) too weakly, and a water 4 kJ/mol (16%) too strongly, which by itself makes the side with HF too high.", "smiles": "F + O[Si](O)(O)O[Si](O[SiH3])(O[SiH3])O[SiH3] >> O[Si](O)(O)F + O[Si](O[SiH3])(O[SiH3])O[SiH3]", "free_energy_at_25_C_kJ_per_mol": {"ωB97M-V": -29.6, "PBE0-D3(BJ)": -28.5, "r²SCAN-D4": -32.6, "LC-ωPBE-D3(BJ)": -25.2, "CCSD(T)": -31.5, "ωB97M-V in C-PCM": -28.4}, "energy_without_thermal_terms_by_ωB97M-V_kJ_per_mol": -10.3}, "other_saddles_or_held_points": {"about": "These are the structures' own B3LYP-D4 energies, with no thermal terms, above the reactants' complex. None is on the paths above.", "list": [{"between": ["intermediate 2", "an adduct"], "is_a_saddle": true, "energy_kJ_per_mol": 32.5, "changing_bonds_ang": ["O–H 1.22", "O–H 1.19"]}, {"between": ["the products' complex", "intermediate 1"], "is_a_saddle": true, "energy_kJ_per_mol": 34.6, "changing_bonds_ang": ["Si–O 2.27", "O–H 1.03", "O–H 1.50"]}]}, "starts_in_the_search": 10055, "series": ["Si(OH)₃ bound to another Si through O, in which what changes is the group that leaves", "Si(OH)₃–OSi(OSiH₃)₃ with each etchant"], "structures_ang": {"the separate cluster": ["O 2.499 -1.456 -1.945", "Si 1.397 -1.575 -0.750", "O 0.870 -3.108 -0.908", "O 1.993 -1.233 0.736", "O 0.191 -0.495 -0.931", "Si -0.558 0.722 -0.145", "O -1.749 1.291 -1.069", "Si -3.353 1.244 -1.456", "O 0.498 1.913 0.140", "Si 2.086 2.360 0.155", "O -1.168 0.174 1.251", "Si -1.183 -1.044 2.364", "H 2.962 -0.613 -2.066", "H 0.193 -3.432 -0.294", "H 2.724 -1.757 1.095", "H -3.588 0.164 -2.443", "H -4.153 0.990 -0.234", "H -3.715 2.553 -2.042", "H 2.843 1.537 -0.818", "H 2.160 3.789 -0.225", "H 2.641 2.169 1.515", "H -0.151 -0.790 3.395", "H -0.915 -2.336 1.688", "H -2.525 -1.067 2.987"], "the reactants' complex": ["O -2.255 0.878 -1.409", "Si -0.900 0.114 -1.924", "O -1.169 -0.896 -3.168", "O 0.179 1.245 -2.401", "O -0.224 -0.643 -0.656", "Si 1.139 -0.984 0.155", "O 1.039 -2.484 0.733", "Si 0.213 -3.914 0.723", "O 1.283 0.057 1.409", "Si 2.536 0.936 2.080", "O 2.440 -0.822 -0.782", "Si 3.222 -0.352 -2.157", "F -4.044 -0.659 -0.268", "O -2.987 -1.129 1.818", "O 0.518 3.366 -0.569", "O -1.680 2.643 0.495", "O -1.226 0.878 2.321", "H -2.993 0.328 -1.037", "H -1.880 -1.555 -3.137", "H 0.138 1.620 -3.293", "H 0.951 -4.863 1.584", "H 0.127 -4.433 -0.662", "H -1.153 -3.695 1.259", "H 2.906 2.033 1.155", "H 2.026 1.483 3.355", "H 3.695 0.046 2.308", "H 3.405 1.117 -2.146", "H 2.438 -0.764 -3.343", "H 4.541 -1.024 -2.165", "H -3.579 -0.880 0.647", "H -2.484 -1.959 1.767", "H -1.502 2.011 1.278", "H -2.014 2.048 -0.245", "H 1.320 3.304 -0.027", "H 0.594 2.654 -1.241", "H -2.325 -0.418 2.023", "H -0.765 2.997 0.158", "H -1.208 1.166 3.248", "H -0.322 0.550 2.115"], "saddle 1": ["O -2.351 1.178 -1.389", "Si -1.217 -0.001 -1.738", "O -1.445 -0.986 -3.030", "O -0.033 1.012 -2.382", "O -0.354 -0.519 -0.449", "Si 1.076 -0.838 0.213", "O 1.127 -2.403 0.627", "Si 0.204 -3.769 0.725", "O 1.220 0.071 1.570", "Si 2.482 0.809 2.374", "O 2.325 -0.490 -0.742", "Si 3.014 -0.174 -2.206", "F -2.715 -1.238 -0.880", "O -2.861 -1.063 1.488", "O 0.776 3.021 -0.732", "O -1.444 2.802 0.456", "O -1.326 0.917 2.269", "H -3.211 0.836 -1.099", "H -2.118 -1.672 -2.910", "H -0.194 1.368 -3.267", "H 1.074 -4.860 1.216", "H -0.338 -4.106 -0.612", "H -0.917 -3.548 1.673", "H 2.943 1.974 1.582", "H 1.949 1.249 3.680", "H 3.588 -0.158 2.552", "H 3.043 1.285 -2.445", "H 2.275 -0.867 -3.285", "H 4.403 -0.689 -2.150", "H -2.776 -1.163 0.396", "H -2.532 -1.880 1.902", "H -1.388 2.159 1.236", "H -1.898 2.269 -0.276", "H 1.588 2.786 -0.256", "H 0.616 2.289 -1.383", "H -2.271 -0.303 1.810", "H -0.479 2.953 0.087", "H -1.434 1.153 3.204", "H -0.400 0.597 2.167"], "intermediate 1": ["O -2.111 1.663 0.315", "Si -0.547 2.113 0.696", "O 0.039 2.143 2.300", "O 0.542 2.568 -0.523", "O -0.016 0.481 0.580", "Si -0.608 -0.840 -0.087", "O -1.889 -1.456 0.692", "Si -3.081 -1.093 1.774", "O 0.596 -1.955 -0.070", "Si 0.817 -3.530 -0.550", "O -1.003 -0.619 -1.664", "Si -2.300 -0.062 -2.541", "F -1.028 3.761 0.877", "O 2.799 -0.487 0.880", "O 1.567 -0.453 -2.954", "O 1.941 0.728 3.001", "O 2.526 1.150 -1.195", "H -2.752 2.385 0.273", "H -0.011 2.999 2.752", "H 0.584 3.516 -0.720", "H -3.499 -2.372 2.395", "H -2.571 -0.181 2.823", "H -4.240 -0.486 1.083", "H 2.271 -3.794 -0.493", "H 0.093 -4.436 0.371", "H 0.309 -3.704 -1.930", "H -2.128 1.379 -2.827", "H -3.558 -0.299 -1.800", "H -2.310 -0.819 -3.813", "H 1.726 1.754 -0.924", "H 2.111 -1.138 0.615", "H 3.629 -0.982 0.979", "H 1.639 0.065 3.648", "H 1.517 -0.075 -3.846", "H 0.638 -0.572 -2.667", "H 2.296 0.226 2.184", "H 1.100 1.329 2.709", "H 2.183 0.527 -1.938", "H 2.727 0.564 -0.404"], "saddle 2": ["O -2.158 1.588 0.392", "Si -0.656 2.095 0.903", "O -0.217 2.047 2.505", "O 0.531 2.443 -0.247", "O -0.142 0.340 0.785", "Si -0.844 -0.867 -0.090", "O -2.175 -1.424 0.634", "Si -3.444 -1.029 1.618", "O 0.257 -2.039 -0.199", "Si 0.968 -3.420 0.348", "O -1.158 -0.371 -1.608", "Si -2.314 0.468 -2.465", "F -1.128 3.734 0.973", "O 3.698 -0.376 0.396", "O 1.318 -0.579 -3.002", "O 1.714 -0.346 2.160", "O 2.369 1.075 -1.363", "H -2.821 2.284 0.279", "H -0.306 2.893 2.965", "H 0.614 3.380 -0.479", "H -3.996 -2.310 2.118", "H -2.978 -0.213 2.761", "H -4.489 -0.311 0.856", "H 2.435 -3.215 0.347", "H 0.499 -3.720 1.722", "H 0.615 -4.534 -0.560", "H -1.949 1.898 -2.544", "H -3.646 0.288 -1.852", "H -2.303 -0.114 -3.826", "H 1.618 1.592 -0.885", "H 3.859 -1.287 0.095", "H 4.570 -0.019 0.634", "H 2.534 -0.345 1.588", "H 1.248 -0.230 -3.905", "H 0.397 -0.647 -2.675", "H 1.860 0.292 2.879", "H 0.784 0.026 1.480", "H 1.953 0.426 -2.048", "H 2.881 0.529 -0.690"], "intermediate 2": ["O -0.859 2.262 2.169", "Si -1.225 2.027 0.571", "O -0.082 2.461 -0.584", "O -2.504 1.075 0.108", "O -0.284 0.399 0.714", "Si -0.656 -1.067 0.020", "O -1.864 -1.777 0.811", "Si -3.247 -1.541 1.691", "O 0.683 -1.947 0.110", "Si 1.785 -2.945 0.821", "O -0.999 -0.857 -1.552", "Si -2.263 -0.436 -2.555", "F -2.074 3.480 0.403", "O 3.704 0.639 0.397", "O 2.071 1.412 -1.502", "O 1.695 0.372 2.210", "O 1.472 -0.615 -2.934", "H -1.163 3.108 2.528", "H -0.197 3.346 -0.960", "H -3.319 1.544 -0.120", "H -3.531 -2.828 2.368", "H -3.036 -0.484 2.705", "H -4.374 -1.195 0.800", "H 3.126 -2.336 0.676", "H 1.454 -3.120 2.254", "H 1.749 -4.254 0.129", "H -2.051 -1.197 -3.807", "H -2.212 1.012 -2.845", "H -3.553 -0.817 -1.945", "H 2.095 -1.351 -2.825", "H 4.453 1.240 0.545", "H 4.097 -0.233 0.222", "H 0.564 0.419 1.359", "H 1.209 1.788 -1.099", "H 2.695 1.122 -0.762", "H 2.497 0.522 1.651", "H 1.662 1.108 2.842", "H 1.848 0.586 -2.077", "H 0.633 -0.922 -2.536"], "saddle 3": ["O -0.751 2.488 2.126", "Si -1.084 2.372 0.532", "O 0.172 2.547 -0.535", "O -2.323 1.411 0.052", "O -0.136 0.316 0.712", "Si -0.738 -1.053 0.029", "O -2.080 -1.537 0.786", "Si -3.387 -1.084 1.691", "O 0.375 -2.209 0.114", "Si 1.753 -3.043 0.439", "O -1.039 -0.774 -1.548", "Si -2.216 -0.185 -2.568", "F -1.760 3.856 0.353", "O 3.720 0.453 0.448", "O 1.512 -0.856 -2.811", "O 1.857 0.226 2.445", "O 2.220 1.204 -1.455", "H -0.482 1.697 2.614", "H 0.228 3.418 -0.961", "H -3.153 1.856 -0.172", "H -2.995 -0.065 2.690", "H -4.465 -0.569 0.820", "H -3.861 -2.303 2.388", "H 1.538 -4.459 0.067", "H 2.874 -2.479 -0.347", "H 2.060 -2.941 1.886", "H -2.111 -0.984 -3.811", "H -1.951 1.235 -2.877", "H -3.555 -0.362 -1.970", "H 1.400 1.647 -1.068", "H 3.132 0.309 1.228", "H 4.116 -0.412 0.256", "H 0.638 0.253 1.343", "H 1.446 -0.679 -3.763", "H 0.592 -1.003 -2.508", "H 1.833 0.991 3.044", "H 1.859 -0.555 3.022", "H 1.936 0.393 -2.016", "H 2.825 0.878 -0.678"], "the products' complex": ["O -2.070 1.915 0.703", "Si -0.920 2.986 0.341", "O -0.243 2.792 -1.148", "O 0.287 2.979 1.410", "O -1.112 -0.571 1.265", "Si -0.863 -1.659 0.081", "O -2.123 -2.658 -0.010", "Si -3.476 -3.379 0.603", "O 0.527 -2.430 0.336", "Si 1.922 -3.119 -0.218", "O -0.767 -0.887 -1.374", "Si -1.836 -0.673 -2.649", "F -1.680 4.399 0.328", "O 2.814 0.589 0.460", "O 2.776 3.380 0.749", "O 0.980 0.505 2.450", "O 1.366 0.754 -1.581", "H -1.808 0.982 0.905", "H -0.788 2.896 -1.946", "H 1.227 3.222 1.129", "H -3.127 -4.748 1.050", "H -3.987 -2.587 1.746", "H -4.489 -3.439 -0.473", "H 2.266 -2.542 -1.538", "H 2.994 -2.829 0.760", "H 1.723 -4.581 -0.338", "H -3.149 -0.250 -2.116", "H -1.967 -1.944 -3.395", "H -1.247 0.380 -3.501", "H 0.845 1.606 -1.451", "H 2.246 0.421 1.257", "H 3.538 -0.056 0.474", "H -0.325 -0.257 1.799", "H 2.911 3.841 -0.094", "H 3.008 2.443 0.573", "H 0.722 1.446 2.317", "H 1.169 0.399 3.396", "H 0.669 0.041 -1.555", "H 1.989 0.632 -0.744"], "saddle 4": ["O -2.382 1.150 -1.418", "Si -1.211 0.017 -1.716", "O -1.372 -1.010 -2.981", "O -0.037 1.056 -2.370", "O -0.357 -0.452 -0.408", "Si 1.056 -0.850 0.252", "O 1.033 -2.414 0.661", "Si 0.114 -3.786 0.676", "O 1.243 0.047 1.609", "Si 2.494 0.869 2.345", "O 2.311 -0.555 -0.713", "Si 3.031 -0.179 -2.147", "F -2.713 -1.289 -0.844", "O -2.880 -1.083 1.510", "O 0.714 2.980 -0.853", "O -1.349 2.903 0.493", "O -1.334 0.844 2.343", "H -3.224 0.789 -1.101", "H -2.025 -1.715 -2.858", "H -0.170 1.361 -3.279", "H 0.980 -4.898 1.124", "H -0.406 -4.057 -0.684", "H -1.020 -3.616 1.617", "H 2.873 2.026 1.499", "H 1.984 1.329 3.653", "H 3.651 -0.038 2.518", "H 3.067 1.289 -2.321", "H 2.307 -0.818 -3.268", "H 4.416 -0.702 -2.088", "H -2.780 -1.198 0.405", "H -2.592 -1.908 1.939", "H -1.305 2.265 1.246", "H -1.895 2.428 -0.176", "H 1.530 2.764 -0.367", "H 0.514 2.214 -1.509", "H -2.272 -0.339 1.846", "H -0.133 2.986 -0.168", "H -1.454 1.046 3.285", "H -0.405 0.540 2.247"], "intermediate 3": ["O 1.235 1.631 0.964", "Si 0.655 1.764 -0.607", "O 1.458 2.666 -1.736", "O 1.832 0.374 -1.089", "O -0.561 0.731 -1.036", "Si -1.930 0.122 -0.443", "O -1.884 -1.494 -0.697", "Si -2.959 -2.735 -0.968", "O -3.221 0.730 -1.200", "Si -3.805 2.001 -2.079", "O -2.055 0.412 1.143", "Si -1.574 0.047 2.677", "F -0.399 3.022 -0.182", "O 3.022 0.066 1.916", "O 2.009 -2.244 1.857", "O 4.428 0.333 -0.309", "O 0.911 -2.075 -0.632", "H 0.885 2.286 1.588", "H 1.153 3.583 -1.798", "H 1.518 -0.563 -0.918", "H -2.179 -3.989 -0.916", "H -4.000 -2.723 0.085", "H -3.583 -2.566 -2.300", "H -4.240 3.077 -1.158", "H -4.958 1.509 -2.865", "H -2.747 2.509 -2.982", "H -0.602 -1.071 2.649", "H -2.768 -0.344 3.461", "H -0.950 1.247 3.278", "H 4.965 -0.396 -0.660", "H 2.283 0.694 1.591", "H 2.613 -0.898 1.924", "H 3.700 0.096 1.178", "H 1.549 -2.272 0.981", "H 1.306 -2.322 2.522", "H 4.979 1.129 -0.388", "H 2.800 0.424 -0.877", "H 1.178 -2.743 -1.283", "H -0.066 -2.017 -0.692"], "saddle 5": ["O -2.273 1.808 -0.038", "Si -0.686 2.242 0.213", "O 0.037 2.210 1.737", "O 0.299 2.786 -1.121", "O -0.127 0.661 -0.099", "Si -0.698 -0.757 -0.556", "O -1.802 -1.374 0.458", "Si -2.924 -1.018 1.612", "O 0.568 -1.808 -0.577", "Si 0.726 -3.464 -0.570", "O -1.339 -0.715 -2.049", "Si -1.316 0.101 -3.481", "F -1.114 3.887 0.434", "O 2.777 -0.213 -0.017", "O 0.453 -1.563 3.198", "O 1.787 0.458 2.315", "O 2.242 1.601 -1.942", "H -2.916 2.524 0.057", "H 0.007 3.032 2.248", "H 0.368 3.742 -1.278", "H -4.186 -0.573 0.977", "H -3.173 -2.265 2.372", "H -2.421 0.028 2.529", "H 2.084 -3.775 -1.064", "H 0.561 -3.957 0.819", "H -0.304 -4.068 -1.447", "H 0.086 0.374 -3.884", "H -2.047 1.382 -3.347", "H -1.974 -0.751 -4.496", "H 1.202 2.211 -1.523", "H 2.113 -0.895 -0.267", "H 3.641 -0.655 -0.025", "H 1.284 -0.366 2.654", "H 0.408 -2.317 2.589", "H 0.820 -1.925 4.020", "H 2.232 0.207 1.440", "H 1.083 1.180 2.101", "H 2.014 1.094 -2.740", "H 2.509 0.931 -1.254"]}, "run_times": ["search by a learned potential (OrbMol-v2) plus a model of solvation (39 atoms): 789 s on 32 vCPUs (Intel Xeon).", "convergence of saddles, with the descents to their ends, by B3LYP-D4 in C-PCM water, in PySCF, 7 runs (39 atoms): 1,605 to 2,277 s each on 16 vCPUs (AMD EPYC).", "relaxation of the lowest candidates by B3LYP-D4 in C-PCM water, in PySCF, 7 runs (24 to 39 atoms): 451 to 2,158 s each on 16 vCPUs (AMD EPYC, Intel Xeon).", "vibrations by B3LYP-D4 in C-PCM water, in PySCF, 23 runs (24 to 39 atoms): 475 to 1,730 s each on 32 vCPUs (AMD EPYC, Intel Xeon).", "def2-TZVPD single points in PySCF, in four functionals in SMD water, and in ωB97M-V also in C-PCM and a vacuum, 13 runs (39 atoms): 723 to 1,170 s each on 16 vCPUs (AMD EPYC, Intel Xeon).", "search by a learned potential (OrbMol-v2) plus a model of solvation, 3 runs (15 to 24 atoms): 213 to 505 s each on 16 vCPUs (AMD EPYC).", "relaxation of the lowest candidates by B3LYP-D4 in C-PCM water, in PySCF, 3 runs (2 to 15 atoms): 12 to 165 s each on 4 vCPUs (AMD EPYC, Intel Xeon).", "vibrations by B3LYP-D4 in C-PCM water, in PySCF, 3 runs (2 to 15 atoms): 7 to 311 s each on 4 vCPUs (AMD EPYC).", "search by a learned potential (OrbMol-v2) plus a model of solvation, 2 runs (2 to 8 atoms): 11 to 142 s each on 4 vCPUs (AMD EPYC).", "relaxation of the lowest candidates by B3LYP-D4 in C-PCM water, in PySCF (18 atoms): 395 s on 8 vCPUs (AMD EPYC).", "vibrations by B3LYP-D4 in C-PCM water, in PySCF (18 atoms): 315 s on 16 vCPUs (AMD EPYC).", "ωB97M-V/def2-QZVPPD single point in SMD water, in PySCF, 10 runs (39 atoms): 355 to 515 s each on 60 vCPUs (AMD EPYC, Intel Xeon).", "def2-TZVPD single points in PySCF, in four functionals in SMD water, and in ωB97M-V also in C-PCM and a vacuum, 5 runs (2 to 24 atoms): 11 to 1,009 s each on 4 vCPUs (AMD EPYC).", "ωB97M-V/def2-QZVPPD single point in SMD water, in PySCF (24 atoms): 209 s on 16 vCPUs (AMD EPYC).", "ωB97M-V/def2-QZVPPD single point in SMD water, in PySCF (15 atoms): 108 s on 4 vCPUs (AMD EPYC)."]}